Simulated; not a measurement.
{"formula": "BaCaTi2O6", "space_group": "Amm2", "property": "dielectric response", "method": {"name": "r²SCAN perturbation theory, at 0 K", "program": "dft", "known_error": "In our tests against measurements, in r²SCAN, electronic permittivities under 5, in transition metals' compounds, were typically 10% off (4 crystals), and static ones from 20 to 40 were 16% off (20, mostly measured at room temperature)."}, "notes": ["The indices and the reflectance, at normal incidence, hold well below the gap and above the vibrations, and the polarisability is by Clausius and Mossotti's relation. A single permittivity is a mean over directions, and the single index and the reflectance follow from the mean electronic permittivity. The principal indices are listed lowest first, and the birefringence is their spread.", "Tensors have x along a and y in the plane of a and b, and a Born tensor is that of the atom at its site's listed position, with a row for each direction of the field. An element's sites are numbered in the structure's order.", "The listed frequencies are harmonic, at Γ and transverse, with each degenerate set given once. Stability away from Γ wasn't calculated.", "The static permittivity is for a cell that keeps its shape, so it leaves out any part from a piezoelectric strain.", "The remaining notes are on the crystal's structure and ground state.", "The gap in r²SCAN is typically 20 to 30% too narrow, by our tests."], "caution": "Some of these results are doubtful; see the notes after them.", "structure": {"cell": {"a": 3.828, "b": 7.652, "c": 8.689}, "sites": [["Ba", "2a", 0, 0, 0], ["Ca", "2a", 0, 0, 0.4378], ["Ti", "4e", 0.5, 0.2386, 0.7302], ["O", "2b", 0.5, 0, 0.2481], ["O", "2b", 0.5, 0, 0.7929], ["O", "4d", 0, 0.2444, 0.271], ["O", "4e", 0.5, 0.213, 0.5264]], "relaxed_in": "r²SCAN", "starting_structure": "a calculated one, made by putting other elements into a structure from the Materials Project or the Crystallography Open Database and relaxing it with the learned potential PET-OMat"}, "values": {"static_permittivity": 31.7, "electronic_permittivity": 4.82, "ionic_permittivity": 26.9, "refractive_index": 2.2, "principal_refractive_indices": [2.097, 2.24, 2.248], "birefringence": 0.15, "reflectance_below_the_gap": 0.14, "electronic_polarisability_Å3_per_formula_unit": 17.0, "static_permittivity_tensor": [[39.9, 0, 0], [0, 40.6, 0], [0, 0, 14.7]], "electronic_permittivity_tensor": [[5.05, 0, 0], [0, 5.02, 0], [0, 0, 4.4]], "born_charges_e": [{"site": "Ba", "mean": 2.74, "tensor": [[2.7, 0, 0], [0, 2.44, 0], [0, 0, 3.08]]}, {"site": "Ca", "mean": 2.54, "tensor": [[2.41, 0, 0], [0, 2.56, 0], [0, 0, 2.66]]}, {"site": "Ti", "mean": 5.53, "tensor": [[6.17, 0, 0], [0, 6.14, -0.59], [0, -0.16, 4.27]]}, {"site": "O1", "mean": -2.93, "tensor": [[-2.2, 0, 0], [0, -4.8, 0], [0, 0, -1.79]]}, {"site": "O2", "mean": -3.01, "tensor": [[-1.89, 0, 0], [0, -5.25, 0], [0, 0, -1.88]]}, {"site": "O3", "mean": -2.93, "tensor": [[-5.08, 0, 0], [0, -1.98, -0.17], [0, -0.07, -1.73]]}, {"site": "O4", "mean": -2.27, "tensor": [[-1.6, 0, 0], [0, -1.63, -0.1], [0, -0.17, -3.57]]}], "infrared_active_frequencies_cm-1": [93, 120, 126, 164, 177, 183, 201, 210, 238, 250, 285, 288, 290, 328, 358, 377, 418, 445, 492, 514, 531, 651, 679, 805], "permittivity_that_each_adds": [0.93, 0.46, 0.11, 0.99, 0.12, 0.15, 1.94, 4.17, 9.02, 5.58, 0.0, 0.48, 0.55, 0.01, 0.08, 0.01, 0.59, 0.16, 0.01, 0.44, 0.58, 0.06, 0.47, 0.02], "other_optical_frequencies_cm-1": [174, 293, 465], "highest_polar_longitudinal_frequency_cm-1": 823}, "ground_state": {"method": "r²SCAN", "program": "dft", "energy_above_hull_meV_per_atom": 31, "magnetic_order": "none"}, "notes_on_the_results": {"notes": ["The k-mesh may be coarse for the vibrations. It wasn't refined further, since a small error in their forces would change the static permittivity by under 4%.", "Of the 26.9 that the ions add to the mean permittivity, 9.02 comes from the vibration at 238 cm⁻¹ (kinetic energy 67% O and 32% Ti), 5.58 from that at 250 cm⁻¹ (44% Ca, 40% O and 14% Ti) and 4.17 from that at 210 cm⁻¹ (53% O, 27% Ti and 18% Ca). The lowest vibration that adds 0.1 or more is at 93 cm⁻¹ (34% Ba, 34% Ti, 20% O and 12% Ca), and adds 0.93. The polar vibrations' mean frequency, weighted by what each adds and taken over inverse squares, is 211 cm⁻¹.", "The lowest optical vibration's kinetic energy is 34% Ba, 34% Ti, 20% O and 12% Ca, and the highest one's 86% O and 13% Ti."]}, "run_times": {"this_property": ["r²SCAN DFPT Γ-point phonons, permittivity and Born charges with their ground state (10 atoms, 72 k-points, further k-points of its own for the field's response): 22 s on 16 vCPUs (AMD EPYC)."]}}